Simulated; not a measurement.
{"formula": "CuGaS2", "space_group": "I-42d", "property": "self-trapping of a carrier as a small polaron", "of": {"carrier": "hole"}, "method": {"name": "r²SCAN supercell at one k-point, searched from several distortions in PBEsol, with the carrier's self-interaction avoided by taking its energy from an orbital of the distorted, neutral cell and its forces from a run with a twentieth of it", "program": "VASP 6.6.1, with our DFT code for the permittivities", "known_error": "In 34 cases in oxides and halides, of which only three were free holes, it agreed with measurement on whether a carrier traps itself."}, "notes": ["A starting distortion around a single atom was calculated for Cu and S, and for no other element.", "The remaining notes are on the crystal's structure and ground state.", "r²SCAN puts Cu's and Ag's filled d levels too high, so such a compound's gap is typically 0.6 to 1.1 eV too narrow, and can close."], "values": {"trapping_energy_eV": 0.0}, "structure": {"cell": {"a": 5.319, "c": 10.511}, "sites": [["Cu", "4a", 0, 0, 0], ["Ga", "4b", 0, 0, 0.5], ["S", "8d", 0.25, 0.25, 0.125]], "relaxed_in": "r²SCAN", "starting_structure": "a measured one from the Crystallography Open Database"}, "ground_state": {"method": "r²SCAN", "program": "our DFT code", "energy_above_hull_meV_per_atom": 0, "magnetic_order": "none"}, "notes_on_the_results": {"notes": ["The supercell has 48 atoms, and its images lie 9.9 Å apart. In that cell, at one mean-value k-point, away from Γ, VASP relaxed five starting distortions with PBEsol, in which none bound the hole, and then the likeliest of them with r²SCAN. In r²SCAN, at that k-point, the undistorted cell's highest filled orbital is 65% on Cu and 31% on S, counting only what lies within spheres about the atoms.", "No self-trapped hole was found. From the likeliest starting structure it spread too far to count as localised in both functionals, even when the forces that it exerts on the atoms were artificially increased. So the trapping energy is given as 0. A large polaron, wider than the cell, isn't ruled out."]}, "run_times": {"this_property": ["Our DFT code, r²SCAN single point (8 atoms, 75 k-points): 6 s on 4 vCPUs (AMD EPYC).", "Our DFT code, r²SCAN DFPT Γ-point phonons, permittivity and Born charges with their ground state (8 atoms, 147 k-points, 147-point k-mesh for the density and further k-points of its own for the field's response): 31 s on 16 vCPUs (AMD EPYC)."]}}